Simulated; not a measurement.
{"formula": "C11H15Cl2NO2", "space_group": "P2_1", "property": "spin–orbit splittings at the band edges", "method": {"name": "r²SCAN with spin–orbit coupling", "program": "dft", "known_error": "In our tests on 11 semiconductors with no atom heavier than tellurium, r²SCAN's split-off energies were typically 5% under the measured ones (in Carrier and Wei, arXiv:cond-mat/0403409), while its gaps are usually too narrow, and its spin splittings have had only one test against measurement (Sakano et al., arXiv:1205.3005)."}, "notes": ["The bands, and so the gap, were made self-consistent with spin–orbit coupling, with no atom moved.", "Coordinates of k are in the reciprocal axes of the conventional cell.", "The remaining notes are on the crystal's structure and ground state.", "In a crystal of molecules, the gap in r²SCAN+rVV10 was typically 35 to 45% narrower than by G₀W₀ in our tests."], "structure": {"cell": {"a": 7.163, "b": 6.004, "c": 14.088, "beta": 88.39}, "sites": [["C", "2a", 0.0995, 0, 0.2049], ["C", "2a", 0.1154, 0.4812, 0.7873], ["C", "2a", 0.1347, 0.393, 0.6113], ["C", "2a", 0.182, 0.1972, 0.2564], ["C", "2a", 0.1753, 0.2501, 0.8207], ["C", "2a", 0.1823, 0.5307, 0.6868], ["C", "2a", 0.1831, 0.4477, 0.518], ["C", "2a", 0.2815, 0.6434, 0.5002], ["C", "2a", 0.2838, 0.7235, 0.6665], ["C", "2a", 0.333, 0.7819, 0.5737], ["C", "2a", 0.3729, 0.238, 0.8527], ["H", "2a", 0.0559, 0.2411, 0.6243], ["H", "2a", 0.0874, 0.9167, 0.0587], ["H", "2a", 0.0855, 0.1861, 0.8785], ["H", "2a", 0.1139, 0.3525, 0.2366], ["H", "2a", 0.1609, 0.8458, 0.2309], ["H", "2a", 0.157, 0.1788, 0.0784], ["H", "2a", 0.1438, 0.3401, 0.4602], ["H", "2a", 0.1607, 0.1285, 0.7633], ["H", "2a", 0.1658, 0.1732, 0.3327], ["H", "2a", 0.1752, 0.6062, 0.8342], ["H", "2a", 0.2999, 0.9624, 0.0993], ["H", "2a", 0.331, 0.2109, 0.2392], ["H", "2a", 0.3266, 0.8291, 0.7245], ["H", "2a", 0.4099, 0.9332, 0.5586], ["H", "2a", 0.4602, 0.544, 0.0824], ["O", "2a", 0.4068, 0.0488, 0.8977], ["O", "2a", 0.4895, 0.3827, 0.8378], ["N", "2a", 0.1628, 0.0154, 0.1028], ["Cl", "2a", 0.1963, 0.51, 0.0351], ["Cl", "2a", 0.3459, 0.7173, 0.3841]], "relaxed_in": "r²SCAN+rVV10", "starting_structure": "a measured one from the Crystallography Open Database"}, "values": {"r²SCAN_gap_without_the_coupling_eV": 4.38, "r²SCAN_gap_with_the_coupling_eV": 4.38, "valence_top_at": "near k = (0, 0, 0.38)", "conduction_bottom_at": "near k = (0, 0, 0.38)", "valence_spin_splitting_meV": 0, "valence_spin_splitting_coefficient_α_eV_Å": "under 0.05", "conduction_spin_splitting_meV": 0, "conduction_spin_splitting_coefficient_α_eV_Å": "under 0.05"}, "ground_state": {"method": "r²SCAN+rVV10", "program": "dft", "energy_above_hull_meV_per_atom": 144, "magnetic_order": "none"}, "notes_on_the_results": {"notes": ["Without the coupling, neither edge is a threefold level that lies clear of the other bands, so no split-off energy is given.", "Spins at the valence edge: the band's two branches lie within 1 meV of each other. Near the zone-boundary point k = (0, 0, 0.5) they have no splitting that is linear in k, or one with a coefficient under 0.05 eV Å.", "Spins at the conduction edge: the band's two branches lie within 1 meV of each other. Near the zone-boundary point k = (0, 0, 0.5) they have no splitting that is linear in k, or one with a coefficient under 0.05 eV Å.", "The remaining notes are on the crystal's structure and ground state.", "Its volume ends 6% smaller than in the measured structure from which it began. The calculation leaves out thermal and zero-point expansion."]}, "run_times": {"this_property": ["r²SCAN single point, 2 runs (62 atoms): 10 s (18 k-points) and 20 s (64 k-points) on 16 vCPUs (AMD EPYC).", "r²SCAN single point with band energies, 2 runs (62 atoms, 18 k-points): 14 s (bands at 5 k-points) and 33 s (bands at 57 k-points) on 16 vCPUs (AMD EPYC).", "r²SCAN+SOC single point with band energies (62 atoms, 18 k-points, with a search for the band edges over many further k-points): 2.2 min on 16 vCPUs (AMD EPYC).", "Together these used 55 vCPU-minutes."]}}